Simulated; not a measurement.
{"formula": "FeH2C8O8F12", "space_group": "P-1", "property": "electric field gradients and quadrupole couplings", "method": {"name": "r²SCAN+U+rVV10 (U = 2.5 eV on Fe)", "program": "dft", "known_error": "In our tests on 74 crystals, none a known magnet or with a U, 83 quadrupole couplings lay typically 10% from the measured ones, but small ones can be far off, and in four salts with nearly degenerate d orbitals Fe's Mössbauer splittings were mostly 1.6 to 3 times too large."}, "notes": ["The gradients are for atoms at rest. Vzz is the tensor's principal value of largest size. A coupling is the size of eQVzz/h, for the isotope's tabulated quadrupole moment Q (Stone, IAEA, INDC(NDS)-0833, 2021). A site's number counts its element's sites in the structure's order.", "The gradients are those of the magnetic state, whose order, uneven filling of the orbitals or slight distortion can give a site a gradient or an asymmetry that the structure's symmetry forbids. Where it makes a site's atoms differ, the largest is given. An NQR line leaves out the hyperfine field of that order, which would split it.", "Our tests had no ²H. Where water or a CH₃, NH₃ or NH₄ group turns, a measured coupling is an average, and can be far smaller.", "The remaining notes are on the crystal's structure and ground state.", "In our tests on five chlorides and bromides, the gap in r²SCAN with a U was up to 1.5 eV too narrow. We have tested no fluoride, whose gap may be several eV too narrow.", "r²SCAN+U+rVV10 can choose the wrong magnetic order, or give one to a crystal that really has none."], "caution": "Some of these results are doubtful; see the notes after them.", "values": {"sites": {"Fe": {"Vzz_1e21_V_per_m2": 17.3, "asymmetry": 0.02}, "H1": {"Vzz_1e21_V_per_m2": 2.47, "asymmetry": 0.14, "isotope": "2H", "quadrupole_coupling_size_MHz": 0.171, "highest_NQR_line_MHz": 0.134}, "H2": {"Vzz_1e21_V_per_m2": 2.5, "asymmetry": 0.13, "isotope": "2H", "quadrupole_coupling_size_MHz": 0.173, "highest_NQR_line_MHz": 0.135}, "C1": {"Vzz_1e21_V_per_m2": -3.54, "asymmetry": 0.07}, "C2": {"Vzz_1e21_V_per_m2": 3.27, "asymmetry": 0.29}, "C3": {"Vzz_1e21_V_per_m2": 3.32, "asymmetry": 0.62}, "C4": {"Vzz_1e21_V_per_m2": -3.92, "asymmetry": 0.02}, "C5": {"Vzz_1e21_V_per_m2": -3.88, "asymmetry": 0.01}, "C6": {"Vzz_1e21_V_per_m2": 3.3, "asymmetry": 0.61}, "C7": {"Vzz_1e21_V_per_m2": 3.21, "asymmetry": 0.29}, "C8": {"Vzz_1e21_V_per_m2": -3.57, "asymmetry": 0.02}, "O1": {"Vzz_1e21_V_per_m2": 10.5, "asymmetry": 0.87, "Vzz_axis": "towards a neighbouring C", "isotope": "17O", "quadrupole_coupling_size_MHz": 6.5, "highest_NQR_line_MHz": 1.76}, "O2": {"Vzz_1e21_V_per_m2": -13.8, "asymmetry": 0.24, "Vzz_axis": "at 86° to its shortest bond (to C)", "isotope": "17O", "quadrupole_coupling_size_MHz": 8.53, "highest_NQR_line_MHz": 2.53}, "O3": {"Vzz_1e21_V_per_m2": -14.9, "asymmetry": 0.37, "Vzz_axis": "at 90° to its shortest bond (to C)", "isotope": "17O", "quadrupole_coupling_size_MHz": 9.2, "highest_NQR_line_MHz": 2.69}, "O4": {"Vzz_1e21_V_per_m2": 12.4, "asymmetry": 0.1, "Vzz_axis": "at 46° to the line to its nearest atom, an H", "isotope": "17O", "quadrupole_coupling_size_MHz": 7.7, "highest_NQR_line_MHz": 2.31}, "O5": {"Vzz_1e21_V_per_m2": 12.4, "asymmetry": 0.1, "Vzz_axis": "at 46° to the line to its nearest atom, an H", "isotope": "17O", "quadrupole_coupling_size_MHz": 7.68, "highest_NQR_line_MHz": 2.3}, "O6": {"Vzz_1e21_V_per_m2": -14.4, "asymmetry": 0.44, "Vzz_axis": "at 90° to its shortest bond (to C)", "isotope": "17O", "quadrupole_coupling_size_MHz": 8.9, "highest_NQR_line_MHz": 2.58}, "O7": {"Vzz_1e21_V_per_m2": -13.9, "asymmetry": 0.23, "Vzz_axis": "at 86° to its shortest bond (to C)", "isotope": "17O", "quadrupole_coupling_size_MHz": 8.58, "highest_NQR_line_MHz": 2.55}, "O8": {"Vzz_1e21_V_per_m2": 10.5, "asymmetry": 0.91, "Vzz_axis": "towards a neighbouring C", "isotope": "17O", "quadrupole_coupling_size_MHz": 6.48, "highest_NQR_line_MHz": 1.74}, "F1": {"Vzz_1e21_V_per_m2": 27.8, "asymmetry": 0.05}, "F2": {"Vzz_1e21_V_per_m2": 27.5, "asymmetry": 0.01}, "F3": {"Vzz_1e21_V_per_m2": 27.4, "asymmetry": 0.03}, "F4": {"Vzz_1e21_V_per_m2": 27.6, "asymmetry": 0.03}, "F5": {"Vzz_1e21_V_per_m2": 27.4, "asymmetry": 0.02}, "F6": {"Vzz_1e21_V_per_m2": 27.6, "asymmetry": 0.02}, "F7": {"Vzz_1e21_V_per_m2": 27.5, "asymmetry": 0.02}, "F8": {"Vzz_1e21_V_per_m2": 27.5, "asymmetry": 0.03}, "F9": {"Vzz_1e21_V_per_m2": 27.6, "asymmetry": 0.02}, "F10": {"Vzz_1e21_V_per_m2": 27.7, "asymmetry": 0.03}, "F11": {"Vzz_1e21_V_per_m2": 27.3, "asymmetry": 0.04}, "F12": {"Vzz_1e21_V_per_m2": 27.6, "asymmetry": 0.02}}}, "structure": {"cell": {"a": 8.094, "b": 9.44, "c": 10.58, "alpha": 113.6, "beta": 97.06, "gamma": 92.34}, "sites": [["Fe", "2i", 0.254, 0.107, 0.4929], ["H", "2i", 0.1693, 0.1153, 0.2196], ["H", "2i", 0.3177, 0.36, 0.7753], ["C", "2i", -0.0013, 0.5358, 0.7186], ["C", "2i", 0.0765, 0.9896, 0.6938], ["C", "2i", 0.1207, 0.4093, 0.6938], ["C", "2i", 0.1777, 0.0448, 0.842], ["C", "2i", 0.3429, 0.7358, 0.1479], ["C", "2i", 0.3721, 0.245, 0.2935], ["C", "2i", 0.4341, 0.8135, 0.3002], ["C", "2i", 0.4984, 0.3458, 0.2588], ["O", "2i", 0.0772, 0.0495, 0.3142], ["O", "2i", 0.1081, 0.3019, 0.5792], ["O", "2i", 0.1486, -0.0066, 0.5994], ["O", "2i", 0.2492, 0.1791, 0.1923], ["O", "2i", 0.2321, 0.4372, 0.8022], ["O", "2i", 0.3594, 0.9071, 0.3863], ["O", "2i", 0.3964, 0.233, 0.4047], ["O", "2i", 0.4216, 0.226, 0.6768], ["F", "2i", 0.0148, 0.3904, 0.1476], ["F", "2i", 0.0562, 0.6399, 0.673], ["F", "2i", 0.1265, 0.9613, 0.9089], ["F", "2i", 0.1524, 0.526, 0.3547], ["F", "2i", 0.1542, 0.1941, 0.9147], ["F", "2i", 0.2017, 0.6517, 0.1405], ["F", "2i", 0.3008, 0.8453, 0.1026], ["F", "2i", 0.3417, 0.0362, 0.8395], ["F", "2i", 0.4025, 0.5577, 0.6256], ["F", "2i", 0.4202, 0.4294, 0.198], ["F", "2i", 0.4385, 0.6432, 0.0624], ["F", "2i", 0.4064, 0.7457, 0.8289]], "relaxed_in": "r²SCAN+U+rVV10 (U = 2.5 eV on Fe)", "starting_structure": "a measured one from the Crystallography Open Database"}, "ground_state": {"method": "r²SCAN+U+rVV10", "program": "dft", "energy_above_hull_meV_per_atom": 166, "magnetic_order": "ferromagnetic", "kind_of_order_is_decided_in_this_method": false}, "notes_on_the_results": {"notes": ["By Löwdin's projections, O3's p orbital along the axis of Vzz holds 1.84 electrons, and the two across it 1.51 each on average; O6's p orbital along the axis of Vzz holds 1.84 electrons, and the two across it 1.51 each on average; O7's p orbital along the axis of Vzz holds 1.81 electrons, and the two across it 1.48 each on average. These counts move charge from anions to cations, so they compare only between sites with like neighbours, and to about 0.03 electron. In our tests such counts followed large changes of a gradient, but not always those of about 10%.", "Where the asymmetry is near 1, Vzz's sign and axis say little.", "The remaining notes are on the crystal's structure and ground state.", "The crystal's relaxation moved far from the starting structure.", "Its volume ends 12% smaller than in the measured structure from which it began. The calculation leaves out thermal and zero-point expansion.", "The magnetic order is undecided, since the lowest states are too close to rank with confidence.", "The electrons with a U may settle in several states, and this is the lowest that a search found in this cell."]}, "run_times": {"this_property": ["r²SCAN+U+rVV10 single point with electric field gradients (62 atoms, 64 k-points, spin-polarised): 3.2 min on 16 vCPUs (AMD EPYC).", "r²SCAN+U+rVV10 single point (62 atoms, 64 k-points, spin-polarised): 5.0 min on 16 vCPUs (AMD EPYC).", "Together these used 2.2 vCPU-hours."]}}